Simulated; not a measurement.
{"formula": "Sc3Cu2Zn4", "space_group": "C2/m", "property": "optical response and colour of a metal", "method": {"name": "r²SCAN", "program": "dft", "known_error": "In our tests on 21 metals, its reflectance near 633 nm missed the measured one by 4 percentage points in the median, but by 19 to 28 in copper, TiN and AuAl₂, and in an earlier test by 38 in VN."}, "notes": ["The spectrum is that of independent particles, without local fields or spin–orbit coupling. The free electrons' damping isn't calculated, but taken as 0.1 eV. The transitions between bands are smeared by 0.1 eV, and their lifetimes, which would smooth peaks and dips, are left out.", "A reflectance is a flat surface's at normal incidence, and the colour is that of its mirror reflection in daylight. They and ε are means over polarisations. The film is free-standing and has that mean ε, and the sunlight is AM1.5G. The sphere is far smaller than the wavelength, and a value for a range is a mean over photon energy.", "r²SCAN puts the filled d bands of Cu too high, so any transitions from them begin too low, in a true metal by some tenths of an eV.", "The lowest plasmon is taken as the first energy at which ε₁ rises through zero with an ε₂ under 2, or under 5 if that zero is sharp. The strongest peak of energy loss can lie far higher. Over 8 eV ε₁ often grazes zero, so the plasmon can be many eV wide, and another zero could have counted. Its energy hasn't been tested against measurement."], "structure": {"cell": {"a": 9.754, "b": 4.282, "c": 7.975, "beta": 117.27}, "sites": [["Sc", "2a", 0, 0, 0], ["Sc", "4i", 0.3232, 0, 0.3509], ["Cu", "4i", 0.411, 0, 0.7417], ["Zn", "4i", 0.0352, 0, 0.3701], ["Zn", "4i", 0.2831, 0, 0.9475]], "relaxed_in": "r²SCAN", "starting_structure": "a calculated one from the Alexandria database"}, "values": {"unscreened_plasma_energy_of_free_electrons_eV": 4.21, "least_unscreened_plasma_energy_over_polarisations_eV": 3.29, "polarisation_of_plasmon_and_onset": "in the direction in which the crystal conducts best", "lowest_plasmon_eV": 13.55, "interband_onset_eV": null, "reflectance_percent": {"450 nm": 44, "550 nm": 50, "633 nm": 61, "650 nm": 63}, "permittivity_at_633_nm": {"ε1": -7.7, "ε2": 11}, "interband_ε2": {"0.5 eV": 98, "0.75 eV": 61, "1 eV": 33, "1.25 eV": 23, "1.5 eV": 19, "2 eV": 11, "3 eV": 8.4, "5 eV": 9.8}, "plasmonic_quality_−ε1/ε2_at_633_nm": 0.67, "colour_CIELAB": {"L*": 77, "a*": 7, "b*": 8, "C*": 10}, "sunlight_absorbed_by_an_opaque_piece_percent": 37, "daylight_through_a_10_nm_film_percent": 40, "width_of_hyperbolic_range_eV": 0.0, "absorption_of_a_small_sphere_in_water_um2_per_um3": {"400 to 700 nm": 25, "700 to 1350 nm": 5.3}, "mean_interband_ε2_from_800_to_2500_nm": 43}, "ground_state": {"method": "r²SCAN", "program": "dft", "energy_above_hull_meV_per_atom": 17, "magnetic_order": "none"}, "notes_on_the_results": {"notes": ["The free electrons' plasma energy is 4.21 eV (5.1 at 40° from a, 4.1 along b and 3.3 at 12° from c). The plasmon is given for light polarised in the direction in which the crystal conducts best. That polarisation's ε₁ first rises through zero at 4.31 eV, but with an ε₂ of 6.2 that is too damped to count as a plasmon. The lowest zero that is sharp, or has little loss, is the plasmon at 13.55 eV.", "Up to 8 eV, the mean ε₂ of the transitions between bands has a local peak of 10 at 5.2 eV. For light polarised in the direction in which the crystal conducts best, the ε₂ of the transitions between bands is already over 1 at 0.3 eV, the lowest energy that is looked at, so no onset is given. A clear window, in which it stays under 1 just above the plasmon, is looked for only where the plasmon lies under 5 eV.", "At 633 nm, by axis, ε is −12 + 16i at 57° from c, −7.0 + 8.6i at 30° from a and −4.5 + 9.7i along b. Depending on the polarisation, the reflectance runs from 54 to 67%, a contrast of 14 points by the unrounded values.", "The absorption of a small sphere of it in water has no strong, clear peak between 0.5 and 5 eV, but rises to 49 μm² per μm³ by 5 eV. The sphere's plasmon needs ε₁ near −3.5 and a small ε₂.", "From 2.40 eV to 4.44 eV, ε₁ is negative for one polarisation and positive for another, and that is the widest of several such stretches. But to count as hyperbolic it has to be larger in size than ε₂ in both, and no such range is 0.05 eV wide. Within that stretch it comes nearest at 3.20 eV, where ε is −2.6 + 6.8i at 54° from a and 2.3 + 9.1i along b."]}, "run_times": {"this_property": ["r²SCAN single point with independent-particle optics (9 atoms, 400 k-points, 200-point k-mesh for the optics, 121 bands, k·p interpolation between the k-points): 99 s on 4 vCPUs (AMD EPYC)."]}}